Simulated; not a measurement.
{"material": "amorphous Nb₂₁Hf₁₂Te₆₇ oxide", "family": "optical oxide films and glasses", "design": {"base": "Te", "second": "Hf", "second_percent": 12, "third": "Nb", "third_percent": 21, "fourth": null, "fourth_percent": 0}, "nominal_atomic_percent": {"Hf": 3.86, "Nb": 6.76, "O": 67.79, "Te": 21.58}, "method": "One cell of this glass, which learned potentials quenched from the melt and DFT then relaxed. One cell's values scatter about the glass's. Springs kept the hot anions from pairing. So fast a quench leaves more disorder than a real glass has, and the composition may really crystallise or unmix. VASP then calculated the cells in r²SCAN+rVV10 at one k-point, without spin. A cell counts as relaxed if no force is over 0.15 eV/Å. A learned potential proposes how the ions follow a strain or a field, and directions in which it slides are pinned. That can leave one cell's modulus a fifth too high. The moduli are Voigt's averages, an upper bound. Neighbours are counted within 1.32 times the cation's usual distance to its three nearest anions, and their means are over the cations. The mean bond length averages each kind of bond's median. The formation energy is from the elements' crystals and molecules, whose runs had their own cutoff and k-meshes, with no correction. The electrons' responses are plain r²SCAN's. The spectrum is of independent electrons on a finer mesh, with the empty bands raised by HSE06's shift. Tauc's line is fitted where α is 30,000 to 200,000 per cm, and no gap is given where it ends well below the cells' lowest transitions. The index is at 633 nm, from ε∞ in a finite field, with that spectrum's dispersion.", "check_against_measurements": {"summary": "Against measurements on dense films and bulk glasses of oxides and oxynitrides, this method's mean error, and its root-mean-square error in a change, were: density 1% low and 5% (45 cases); Young's modulus 18% low and 21% (29 cases); index 1% high and 3% (34 cases); dielectric constant κ 3% low and 37% (76 cases); Tauc gap 13% low and 23% (31 cases, and 1 with no value). Over amorphous materials of all sorts, they were 1% high and 2% for 50 bond lengths, and 1% high and 13% for 53 coordination numbers. No formation energy or thermal conductivity was compared.", "properties": {"density": {"bar": "met", "least_change_taken_as_resolved": "12%"}, "Young's modulus": {"bar": "missed, with an error in a change of 21% (23% among films), against a bar of 11% and 64% for predicting no change", "least_change_taken_as_resolved": "26%"}, "refractive index": {"bar": "missed, with an error in a change of 4.1% among films, against a bar of 3.5% and 19% for predicting no change", "least_change_taken_as_resolved": "7%"}, "dielectric constant κ": {"bar": "missed, with an error in a change of 37% (45% among films), against a bar of 15% and 90% for predicting no change", "least_change_taken_as_resolved": "57%"}, "Tauc gap": {"bar": "missed, with an error in a change of 23%, against a bar of 9% and 39% for predicting no change", "least_change_taken_as_resolved": "26%"}, "mean bond length": {"bar": "missed, with an error in a change of 2.7% among films, against a bar of 2% and 22% for predicting no change", "least_change_taken_as_resolved": "4%"}, "mean coordination number": {"bar": "missed, with an error in a change of 13% (15% among films), against a bar of 10% and 69% for predicting no change", "least_change_taken_as_resolved": "17%"}}}, "atoms_in_the_cell": {"Hf": 4, "Nb": 8, "O": 70, "Te": 21}, "density_g_per_cm3": 5.709, "youngs_modulus_gpa": 56.204, "mean_coordination": 4.848, "mean_bond_length_angstrom": 1.991, "formation_energy_ev_per_atom": -1.875, "bulk_modulus_gpa": 41.934, "shear_modulus_gpa": 22.013, "failures": [], "structure_from_the_learned_potential": {"cubic_cell_side_angstrom": 11.459, "positions_angstrom": {"Hf": [[3.162, 6.32, 0.761], [7.272, 9.839, 4.668], [4.143, 1.936, 0.173], [7.21, 4.723, 7.272]], "Nb": [[10.622, 9.358, 6.264], [5.591, 5.269, 10.257], [4.77, 10.86, 9.353], [0.005, 4.296, 11.286], [7.397, 1.704, 4.588], [2.591, 4.566, 3.522], [1.102, 0.783, 5.968], [1.948, 2.015, 9.395]], "O": [[1.191, 9.681, 9.37], [1.329, 5.435, 0.196], [2.642, 4.648, 5.4], [2.885, 2.845, 7.968], [9.966, 7.527, 1.477], [11.304, 9.874, 0.231], [2.859, 3.038, 10.646], [8.026, 9.081, 2.754], [4.053, 8.191, 1.417], [2.67, 1.005, 1.348], [3.566, 4.229, 1.588], [0.701, 6.748, 8.364], [7.681, 11.376, 6.277], [8.376, 6.109, 8.315], [9.664, 5.846, 3.864], [9.956, 1.707, 1.69], [0.665, 0.729, 10.425], [1.197, 8.994, 6.732], [5.286, 1.973, 4.792], [9.197, 4.469, 6.308], [1.87, 10.812, 4.772], [8.028, 3.366, 8.739], [0.639, 3.409, 9.573], [2.418, 6.292, 2.723], [0.197, 2.419, 5.576], [0.688, 4.416, 3.288], [10.328, 4.915, 1.368], [10.189, 5.173, 10.061], [2.884, 2.636, 3.585], [0.469, 1.354, 3.323], [6.734, 0.111, 3.861], [5.296, 6.025, 0.983], [1.242, 0.839, 7.773], [9.592, 1.35, 7.986], [5.93, 4.555, 5.705], [5.461, 3.577, 11.422], [3.85, 5.88, 10.322], [7.277, 2.49, 6.493], [6.754, 6.543, 3.212], [8.715, 9.579, 0.143], [5.661, 6.618, 7.36], [6.17, 8.887, 5.989], [2.725, 6.784, 6.793], [10.107, 9.098, 7.942], [7.55, 0.645, 1.524], [7.607, 6.405, 5.736], [0.744, 2.846, 0.901], [5.568, 0.683, 10.899], [0.056, 8.548, 4.477], [9.044, 9.122, 5.28], [5.639, 9.03, 3.508], [1.656, 9.335, 2.474], [4.739, 9.337, 8.097], [6.484, 7.002, 9.961], [10.979, 11.159, 6.031], [8.336, 0.655, 10.675], [4.64, 5.066, 3.634], [4.144, 9.677, 10.627], [9.339, 1.305, 4.597], [4.975, 0.794, 7.762], [7.603, 2.965, 3.385], [2.009, 7.863, 11.43], [7.608, 5.037, 11.013], [0.197, 5.754, 5.684], [3.336, 0.694, 9.932], [3.055, 1.301, 5.811], [5.034, 1.956, 2.073], [5.721, 4.35, 8.667], [6.643, 10.439, 9.509], [9.952, 2.66, 10.611]], "Te": [[11.11, 10.578, 9.924], [8.473, 2.118, 0.578], [2.013, 8.114, 8.23], [4.059, 1.178, 3.532], [2.75, 9.417, 0.678], [1.899, 8.959, 4.325], [11.124, 6.119, 2.605], [0.706, 1.023, 1.355], [4.344, 2.334, 6.79], [6.37, 8.303, 7.809], [9.904, 3.218, 8.726], [9.803, 9.387, 1.689], [10.561, 2.592, 3.917], [5.694, 6.293, 5.012], [1.534, 5.311, 6.955], [7.669, 1.053, 7.796], [8.536, 6.447, 10.183], [7.045, 10.869, 0.075], [9.633, 6.216, 5.775], [6.351, 8.051, 2.084], [5.511, 4.337, 1.952]]}}, "structure_relaxed_by_dft": {"cubic_cell_side_angstrom": 11.521, "positions_angstrom": {"Hf": [[3.182, 6.353, 0.751], [7.354, 9.899, 4.699], [4.149, 1.949, 0.197], [7.231, 4.729, 7.311]], "Nb": [[10.712, 9.426, 6.265], [5.618, 5.29, 10.328], [4.789, 10.907, 9.429], [0.019, 4.315, 11.307], [7.447, 1.741, 4.62], [2.596, 4.604, 3.528], [1.117, 0.766, 6.01], [1.96, 1.994, 9.459]], "O": [[1.177, 9.717, 9.442], [1.355, 5.44, 0.177], [2.665, 4.782, 5.402], [2.913, 2.819, 8.016], [10.047, 7.59, 1.495], [11.34, 9.911, 0.215], [2.856, 3.033, 10.714], [8.09, 9.105, 2.77], [4.065, 8.238, 1.433], [2.643, 1.074, 1.383], [3.593, 4.238, 1.619], [0.729, 6.818, 8.38], [7.734, 11.446, 6.332], [8.393, 6.112, 8.371], [9.73, 5.851, 3.87], [10.003, 1.631, 1.641], [0.647, 0.704, 10.455], [1.225, 9.125, 6.789], [5.332, 1.93, 4.806], [9.219, 4.478, 6.319], [1.831, 10.871, 4.764], [8.084, 3.383, 8.758], [0.651, 3.411, 9.622], [2.434, 6.311, 2.705], [0.244, 2.437, 5.603], [0.699, 4.457, 3.32], [10.407, 4.954, 1.356], [10.226, 5.173, 10.111], [2.924, 2.669, 3.667], [0.451, 1.401, 3.332], [6.916, 0.12, 3.866], [5.313, 6.024, 0.985], [1.262, 0.831, 7.812], [9.618, 1.381, 7.993], [5.911, 4.577, 5.766], [5.459, 3.577, 11.492], [3.862, 5.876, 10.384], [7.286, 2.498, 6.55], [6.75, 6.622, 3.24], [8.745, 9.636, 0.169], [5.694, 6.679, 7.396], [6.28, 8.926, 6.035], [2.687, 6.913, 6.764], [10.165, 9.121, 7.921], [7.554, 0.685, 1.494], [7.626, 6.379, 5.735], [0.706, 2.854, 0.895], [5.565, 0.66, 10.984], [0.105, 8.561, 4.53], [9.14, 9.212, 5.258], [5.696, 9.141, 3.52], [1.66, 9.374, 2.497], [4.793, 9.404, 8.135], [6.518, 7.002, 10.031], [11.036, 11.25, 6.071], [8.368, 0.659, 10.731], [4.686, 5.106, 3.638], [4.135, 9.719, 10.684], [9.41, 1.387, 4.693], [4.972, 0.776, 7.836], [7.657, 2.994, 3.414], [2.027, 7.905, 11.497], [7.641, 5.029, 11.052], [0.159, 5.725, 5.773], [3.344, 0.686, 9.995], [3.09, 1.26, 5.851], [5.038, 1.98, 2.102], [5.766, 4.39, 8.723], [6.669, 10.497, 9.617], [10.003, 2.655, 10.627]], "Te": [[11.168, 10.622, 9.979], [8.532, 2.111, 0.564], [2.018, 8.189, 8.244], [4.07, 1.208, 3.556], [2.769, 9.449, 0.691], [1.926, 9.018, 4.333], [11.169, 6.143, 2.6], [0.678, 1.051, 1.384], [4.352, 2.291, 6.851], [6.392, 8.348, 7.845], [9.951, 3.22, 8.768], [9.863, 9.446, 1.677], [10.647, 2.636, 4.007], [5.7, 6.295, 5.024], [1.572, 5.386, 6.973], [7.709, 1.064, 7.832], [8.569, 6.439, 10.229], [7.074, 10.947, 0.083], [9.655, 6.217, 5.779], [6.411, 8.138, 2.123], [5.535, 4.362, 1.957]]}}, "run_times": ["melt and quench on the learned potential PET-MAD-S 1.6 (with VASP's single points, to correct its pressure), 6 runs (96 to 103 atoms): 3,795 to 5,829 s each on 4 vCPUs (Intel Xeon).", "r²SCAN+rVV10 relaxation in VASP, 6 runs (96 to 103 atoms): 380 to 708 s each on 16 vCPUs (AMD EPYC, Intel Xeon).", "r²SCAN response to a field in VASP, 4 runs (96 to 103 atoms): 1,071 to 2,737 s each on 16 vCPUs (AMD EPYC, Intel Xeon).", "r²SCAN+rVV10 force constants in VASP, 4 runs (96 to 103 atoms): 558 to 661 s each on 16 vCPUs (AMD EPYC, Intel Xeon).", "r²SCAN+rVV10 elastic constants in VASP, 5 runs (96 to 103 atoms): 685 to 1,703 s each on 16 vCPUs (AMD EPYC, Intel Xeon).", "HSE06 levels in VASP, 4 runs (96 to 103 atoms): 208 to 260 s each on 16 vCPUs (AMD EPYC, Intel Xeon).", "r²SCAN optical spectrum in VASP, 4 runs (96 to 103 atoms): 620 to 1,016 s each on 16 vCPUs (AMD EPYC, Intel Xeon).", "r²SCAN+rVV10 elastic constants in VASP, with no result: 907 s on 16 vCPUs (Intel Xeon)."]}